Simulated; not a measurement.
{"material": "amorphous Ti₀.₇Zr₀.₃O₂ on InSb", "family": "amorphous insulators on silicon, germanium and other cubic channels", "design": {"channel": "InSb", "host": "Ti", "guest": "Zr", "share": 0.3, "nitrogen": 0}, "what": "one cell of amorphous Ti₀.₇Zr₀.₃O₂", "formula": "Ti24Zr10O68", "method": "Quenched from the melt with the learned potential PET-MAD, which also gave the vibrations, and relaxed with its cell in r²SCAN (our DFT code). The gap with vibrations is from one snapshot, so its difference from the gap at rest is noisy. A gap is at Γ. It passes over one filled level for every 20 anions, and up to as many empty ones that are spread over fewer than ten atoms. The number of empty levels that are passed over is 0 in r²SCAN, 0 in HSE06, and in dielectric-dependent PBE0 0 at rest and 1 in the snapshot. So those four gaps may not all end on the same level. With no empty level passed over in each, and the same filled ones, the gaps would be 3.38, 4.58, 4.98 and 4.54 eV. Our DFT code is version 0.2.0, and VASP is version 6.6.1, in our patched build r10. PET-MAD gives forces in two ways, as the gradient of its energy and by a quicker direct prediction, which needn't agree with it. This cell was quenched with the gradient, and the glasses in the method's own check against measurements with the direct forces. The optical permittivity is from r²SCAN in VASP.", "check_against_measurements": {"summary": "This method failed its check, against internal photoemission from one group on 12 channels and photoemission from seven groups on silicon. Between channels, a change in the insulator's conduction edge over the channel's valence edge was 0.68 eV off (root mean square), where 0.5 was allowed and predicting no change gives 0.70. A change of insulator was 0.69 eV off for electrons, against 0.64, and 0.87 for holes, against 0.92. Without silica, both were about twice as far off as predicting no change. Against internal photoemission, the conduction edges of insulators other than silica lay 0.5 eV too low on silicon, on average, and 0.5 eV too high on germanium. Barriers for holes were 0.7 eV too high on average, and Al₂O₃'s and HfO₂'s on silicon 0.9 to 2.3 eV too high. Nine of the alloy channels weren't compared, SiGe among them. The channel's gap, which the barrier for electrons subtracts, is unchecked, as are the density, the permittivity and the bonds.", "properties": {}}, "caveats": ["By our own rule, a cell is partly crystallised if its cations' strongest Bragg peak is over half a perfect crystal's. Glassy ones have 0.15 to 0.4 of it, and some lie between.", "The hybrid's gaps of these glasses can miss those of real films by about 2 eV either way. Silica's is 9.9 eV against a measured 8.9 (Afanas'ev and Stesmans, 2000)."], "quench_ps": 14.1, "partly_crystallised": false, "density_g_cm3": 3.979, "optical_permittivity_zz": 4.714, "gap_ev": {"r2scan": 3.383, "hse06": 4.576, "dielectric_dependent_pbe0": 4.981, "dielectric_dependent_pbe0_with_vibrations": 4.731}, "cations": {"Ti": {"anions_around": 5.167, "median_bond_angstrom": 1.893}, "Zr": {"anions_around": 6.7, "median_bond_angstrom": 2.154}}, "largest_force_left_ev_angstrom": 0.035, "structure_from_learned_potential": {"lattice_angstrom": [[10.955, 0.0, 0.0], [0.0, 10.955, 0.0], [0.0, 0.0, 10.955]], "sites_fractional": [["O", 0.3992, 0.4569, 0.4105], ["Ti", 0.6259, 0.122, 0.3884], ["Ti", 0.5308, 0.6728, 0.6276], ["O", 0.985, 0.1886, 0.9371], ["Ti", 0.525, 0.1273, 0.8453], ["O", 0.1762, 0.4709, 0.4478], ["O", 0.8444, 0.7966, 0.9608], ["Ti", 0.689, 0.4893, 0.0882], ["O", 0.0525, 0.4553, 0.8974], ["O", 0.3796, 0.3189, 0.144], ["Ti", 0.2649, 0.1878, 0.145], ["O", 0.3394, 0.5733, 0.1802], ["O", 0.8336, 0.313, 0.7286], ["O", 0.5881, 0.279, 0.8121], ["O", 0.557, 0.8404, 0.265], ["Ti", 0.2191, 0.4259, 0.9343], ["O", 0.1865, 0.8098, 0.9346], ["O", 0.163, 0.3852, 0.0941], ["Ti", 0.2513, 0.8336, 0.3067], ["O", 0.0097, 0.9112, 0.0514], ["O", 0.7551, 0.7927, 0.7206], ["Ti", 0.8988, 0.71, 0.6786], ["O", 0.3843, 0.0881, 0.1825], ["O", 0.0476, 0.2616, 0.6844], ["O", 0.6017, 0.4993, 0.6476], ["O", 0.3606, 0.7283, 0.3644], ["O", 0.097, 0.7643, 0.2881], ["O", 0.4926, 0.8321, 0.5709], ["O", 0.889, 0.6297, 0.3877], ["O", 0.5931, 0.523, 0.9434], ["Ti", 0.028, 0.7674, 0.955], ["Zr", 0.5044, 0.9535, 0.1033], ["Zr", 0.9707, 0.4469, 0.08], ["O", 0.5972, 0.595, 0.2152], ["O", 0.9377, 0.8178, 0.5505], ["O", 0.253, 0.9675, 0.4073], ["O", 0.6896, 0.4544, 0.4085], ["Zr", 0.9938, 0.4435, 0.7157], ["O", 0.6128, 0.0796, 0.2264], ["Ti", 0.9788, 0.1264, 0.7804], ["O", 0.508, 0.0205, 0.4537], ["O", 0.3859, 0.1047, 0.7308], ["O", 0.2304, 0.1375, 0.5479], ["O", 0.3389, 0.8504, 0.1698], ["O", 0.6779, 0.9295, 0.024], ["Zr", 0.256, 0.4401, 0.2729], ["Ti", 0.4684, 0.6357, 0.9256], ["O", 0.006, 0.7435, 0.7919], ["O", 0.7977, 0.1679, 0.3776], ["Ti", 0.5264, 0.2286, 0.1648], ["Ti", 0.0098, 0.5235, 0.4471], ["O", 0.1958, 0.434, 0.6993], ["Ti", 0.8942, 0.9571, 0.4869], ["Zr", 0.2645, 0.9529, 0.8593], ["O", 0.5307, 0.2544, 0.3485], ["Ti", 0.1495, 0.1291, 0.4003], ["O", 0.8797, 0.998, 0.8333], ["O", 0.6414, 0.3468, 0.1423], ["Zr", 0.5457, 0.3725, 0.5003], ["Zr", 0.6982, 0.4241, 0.7982], ["O", 0.5193, 0.7092, 0.7886], ["O", 0.2039, 0.0814, 0.012], ["O", 0.9024, 0.0782, 0.6095], ["O", 0.5393, 0.1473, 0.0162], ["Zr", 0.3583, 0.9858, 0.5729], ["Ti", 0.9276, 0.1705, 0.2695], ["O", 0.0057, 0.0094, 0.3786], ["O", 0.8416, 0.5531, 0.7384], ["Ti", 0.4472, 0.6929, 0.2142], ["O", 0.1337, 0.0716, 0.779], ["Ti", 0.8289, 0.8999, 0.0978], ["Ti", 0.7191, 0.5932, 0.3416], ["O", 0.2804, 0.2851, 0.8836], ["Ti", 0.3004, 0.4778, 0.5642], ["Ti", 0.0383, 0.0773, 0.0504], ["Ti", 0.5888, 0.8572, 0.4271], ["O", 0.4905, 0.743, 0.0478], ["O", 0.4291, 0.9679, 0.9325], ["O", 0.9214, 0.4119, 0.5243], ["O", 0.0151, 0.6401, 0.0674], ["Ti", 0.747, 0.9042, 0.8452], ["O", 0.0178, 0.2287, 0.4202], ["O", 0.2427, 0.2484, 0.3144], ["Zr", 0.2406, 0.2419, 0.7061], ["O", 0.3807, 0.6144, 0.6071], ["O", 0.2825, 0.8827, 0.6917], ["O", 0.6594, 0.2307, 0.545], ["O", 0.3856, 0.337, 0.6097], ["Ti", 0.9705, 0.6798, 0.2354], ["O", 0.0294, 0.5959, 0.5978], ["O", 0.0973, 0.1313, 0.2031], ["O", 0.8762, 0.064, 0.1451], ["O", 0.325, 0.5509, 0.917], ["O", 0.8413, 0.7942, 0.2215], ["O", 0.6398, 0.6919, 0.4628], ["O", 0.9214, 0.3072, 0.1855], ["Zr", 0.8501, 0.2431, 0.5462], ["O", 0.7298, 0.9462, 0.4359], ["O", 0.0566, 0.5163, 0.2649], ["O", 0.8226, 0.5433, 0.1829], ["O", 0.6338, 0.0206, 0.792], ["O", 0.8077, 0.4375, 0.9723]]}, "structure_after_r2scan": {"lattice_angstrom": [[10.832, -0.031, -0.015], [-0.031, 11.169, 0.034], [-0.015, 0.034, 10.862]], "sites_fractional": [["O", 0.3995, 0.4566, 0.4106], ["Ti", 0.6258, 0.1256, 0.3925], ["Ti", 0.5235, 0.6718, 0.6217], ["O", 0.9872, 0.1863, 0.938], ["Ti", 0.5311, 0.1291, 0.8446], ["O", 0.1751, 0.4638, 0.4463], ["O", 0.843, 0.7974, 0.9628], ["Ti", 0.6852, 0.4912, 0.0879], ["O", 0.0465, 0.4539, 0.8968], ["O", 0.3792, 0.317, 0.1416], ["Ti", 0.2645, 0.1876, 0.1412], ["O", 0.3406, 0.572, 0.1793], ["O", 0.8291, 0.3208, 0.726], ["O", 0.588, 0.2804, 0.8098], ["O", 0.5574, 0.8426, 0.2655], ["Ti", 0.2163, 0.426, 0.9289], ["O", 0.1877, 0.8138, 0.9375], ["O", 0.1618, 0.3909, 0.0918], ["Ti", 0.2509, 0.8349, 0.3077], ["O", 0.0093, 0.9078, 0.0581], ["O", 0.763, 0.7982, 0.7198], ["Ti", 0.9013, 0.7078, 0.677], ["O", 0.3832, 0.0899, 0.1829], ["O", 0.0423, 0.2593, 0.6836], ["O", 0.5945, 0.4995, 0.6449], ["O", 0.3575, 0.7274, 0.3624], ["O", 0.0963, 0.7632, 0.2891], ["O", 0.4885, 0.829, 0.5667], ["O", 0.8874, 0.6286, 0.3893], ["O", 0.5884, 0.5253, 0.9423], ["Ti", 0.0283, 0.768, 0.9566], ["Zr", 0.5058, 0.9573, 0.1065], ["Zr", 0.9688, 0.449, 0.081], ["O", 0.5965, 0.6014, 0.2126], ["O", 0.9491, 0.8171, 0.5521], ["O", 0.2573, 0.9675, 0.4078], ["O", 0.6859, 0.4574, 0.4057], ["Zr", 0.99, 0.4424, 0.7144], ["O", 0.6129, 0.0821, 0.2287], ["Ti", 0.9827, 0.1236, 0.7814], ["O", 0.5151, 0.0191, 0.4605], ["O", 0.3894, 0.1066, 0.7312], ["O", 0.2325, 0.1371, 0.5471], ["O", 0.3382, 0.8525, 0.1691], ["O", 0.6781, 0.9301, 0.0255], ["Zr", 0.2568, 0.4373, 0.2705], ["Ti", 0.465, 0.6374, 0.9208], ["O", 0.0086, 0.7339, 0.7943], ["O", 0.7985, 0.1679, 0.3796], ["Ti", 0.5273, 0.229, 0.1653], ["Ti", 0.0094, 0.5225, 0.4458], ["O", 0.1938, 0.4289, 0.7026], ["Ti", 0.9, 0.9548, 0.4929], ["Zr", 0.2672, 0.9547, 0.8622], ["O", 0.5273, 0.2527, 0.3497], ["Ti", 0.152, 0.1269, 0.3987], ["O", 0.8904, 0.9933, 0.8424], ["O", 0.6379, 0.3507, 0.1448], ["Zr", 0.5454, 0.3721, 0.5004], ["Zr", 0.6931, 0.4283, 0.7966], ["O", 0.5226, 0.7091, 0.7836], ["O", 0.2037, 0.0779, 0.0124], ["O", 0.901, 0.0758, 0.6142], ["O", 0.5426, 0.1491, 0.0162], ["Zr", 0.3602, 0.9873, 0.5738], ["Ti", 0.927, 0.1724, 0.2687], ["O", 0.009, 0.009, 0.3813], ["O", 0.8382, 0.5544, 0.7343], ["Ti", 0.4436, 0.6945, 0.2097], ["O", 0.1391, 0.0742, 0.7773], ["Ti", 0.8288, 0.8986, 0.1024], ["Ti", 0.7169, 0.5953, 0.3413], ["O", 0.2768, 0.2842, 0.8855], ["Ti", 0.2979, 0.4759, 0.5648], ["Ti", 0.0353, 0.0723, 0.0506], ["Ti", 0.5932, 0.8577, 0.4278], ["O", 0.4861, 0.7428, 0.0429], ["O", 0.4339, 0.9699, 0.9334], ["O", 0.9217, 0.4092, 0.5198], ["O", 0.0147, 0.6408, 0.0663], ["Ti", 0.7519, 0.9044, 0.8464], ["O", 0.0189, 0.2251, 0.4204], ["O", 0.241, 0.2494, 0.3116], ["Zr", 0.2418, 0.241, 0.7066], ["O", 0.3701, 0.6149, 0.6078], ["O", 0.2841, 0.8862, 0.6945], ["O", 0.6606, 0.2328, 0.5448], ["O", 0.3838, 0.3365, 0.61], ["Ti", 0.9701, 0.6785, 0.235], ["O", 0.0318, 0.5916, 0.5974], ["O", 0.0966, 0.1311, 0.2013], ["O", 0.8756, 0.0616, 0.1479], ["O", 0.3212, 0.5514, 0.9115], ["O", 0.8383, 0.789, 0.2223], ["O", 0.6383, 0.6927, 0.4636], ["O", 0.9206, 0.3066, 0.1834], ["Zr", 0.8551, 0.2412, 0.5494], ["O", 0.7371, 0.9431, 0.4365], ["O", 0.0555, 0.5179, 0.2639], ["O", 0.8211, 0.5433, 0.1827], ["O", 0.6427, 0.0247, 0.7929], ["O", 0.8038, 0.4401, 0.9721]]}, "run_times": ["r²SCAN and HSE06 on the channel's crystal in our DFT code (8 atoms): 59 s on 16 vCPUs (AMD EPYC).", "melt and quench of the insulator on the channel with PET-MAD, 10 runs (280 atoms): 704 to 1,795 s each on 16 vCPUs (AMD EPYC, Intel Xeon).", "r²SCAN relaxation of the stack in our DFT code, 10 runs (280 atoms): 520 to 1,138 s each on 16 vCPUs (AMD EPYC, Intel Xeon).", "melt, quench and vibrations of the glass with PET-MAD, on its energy's gradient, 6 runs (102 atoms): 3,363 to 4,327 s each on 4 vCPUs (AMD EPYC).", "r²SCAN relaxation of the glass in our DFT code, 6 runs (102 atoms): 132 to 402 s each on 16 vCPUs (AMD EPYC).", "levels of the glass in our DFT code, once with HSE06 and twice with dielectric-dependent PBE0, 6 runs (102 atoms): 235 to 548 s each on 16 vCPUs (AMD EPYC)."]}